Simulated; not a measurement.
{"formula": "CsNiBr3", "space_group": "P6_3/mmc", "property": "altermagnetism and spin splitting", "method": {"name": "r²SCAN+U+rVV10 (U = 2.4 eV on Ni)", "program": "dft", "known_error": "Its classing of a given order agreed with a second analysis for all 137 antiferromagnets in our tests, so it is as sure as the calculated order and structure."}, "notes": ["These values belong to the calculated collinear order, which may well not be the real one, and another order would have others.", "The remaining notes are on the crystal's structure and ground state.", "In our tests on five chlorides and bromides, the gap in r²SCAN with a U was up to 1.5 eV too narrow.", "r²SCAN+U+rVV10 can choose the wrong magnetic order, or give one to a crystal that really has none."], "structure": {"cell": {"a": 7.453, "c": 6.225}, "sites": [["Cs", "2c", "1/3", "2/3", 0.25], ["Ni", "2a", 0, 0, 0], ["Br", "6h", 0.842, 0.684, 0.25]], "relaxed_in": "r²SCAN+U+rVV10 (U = 2.4 eV on Ni)", "starting_structure": "a measured one from the Crystallography Open Database"}, "values": {"is_altermagnet": false, "largest_spin_moment_within_a_sphere_μB": 1.63, "best_other_order_less_best_altermagnet_meV_per_magnetic_atom": -1.3}, "ground_state": {"method": "r²SCAN+U+rVV10", "program": "dft", "energy_above_hull_meV_per_atom": 0, "magnetic_order": "antiferromagnetic"}, "notes_on_the_results": {"notes": ["In the calculated order, spins are opposed in all of the Ni–Ni pairs at 3.11 Å. The real crystal's pattern can be another.", "It isn't an altermagnet, since a translation takes one spin's atoms to the other's, which makes the two spins' bands the same at every k-point. Of the orders that were searched, the best altermagnet lies 1.3 meV per Ni higher. That compares the best order of each sort on the structure and k-points of the search's rougher runs, and so leaves out what each gains by relaxing. The two oppose about the same shares of the near pairs of spins, so a list of orders by those shares may show them as one."]}}